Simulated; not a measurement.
{"formula": "Ba2TiSeS3", "space_group": "Immm", "property": "relaxed structure and formation energy", "method": {"name": "r²SCAN+rVV10", "program": "dft"}, "notes": ["A learned potential took the relaxation's first steps, and DFT finished it. No distortion of lower symmetry was looked for, except any that an order of spins or orbitals brings, so the crystal may be unstable against one.", "The hull is built from a list of measured and predicted phases of these elements, in the same method. Most of those were relaxed by a learned potential and then loosely by DFT, which in a few left the potential's cell as it was.", "In our tests the cohesive energies of 22 transition metals missed by 0.4 eV per atom on average, and a compound carries its elements' errors in proportion.", "A label such as S1 counts that element's sites, in the structure's order.", "The formation energy is relative to bcc Ba, ω-Ti (lower in r²SCAN+rVV10 than its usual form), trigonal Se and orthorhombic S₈.", "Our list of phases has no other structure of this formula, so none was compared."], "caution": "Some of these results are doubtful; see the notes after them.", "structure": {"cell": {"a": 4.739, "b": 4.936, "c": 15.728}, "sites": [["Ba", "4i", 0, 0, 0.3554], ["Ti", "2a", 0, 0, 0], ["Se", "2d", 0.5, 0, 0.5], ["S", "2b", 0, 0.5, 0.5], ["S", "4i", 0, 0, 0.1589]], "relaxed_in": "r²SCAN+rVV10", "before_relaxation": {"source": "a calculated one from the Alexandria database", "space_group": "Immm", "cell": {"a": 4.769, "b": 4.979, "c": 15.925}, "sites": [["Ba", "4i", 0, 0, 0.3544], ["Ti", "2a", 0, 0, 0], ["Se", "2d", 0.5, 0, 0.5], ["S", "2b", 0, 0.5, 0.5], ["S", "4i", 0, 0, 0.1582]]}}, "values": {"formation_energy_eV_per_atom": -2.031, "energy_above_hull_meV_per_atom": 78, "cohesive_energy_eV_per_atom": 5.07, "band_gap_eV": 0.0, "states_at_fermi_level_per_eV_per_atom": 0.03, "unenhanced_sommerfeld_coefficient_mJ_per_K2_per_mol_of_atoms": 0.08, "density_g_per_cm3": 4.49, "volume_Å3_per_atom": 26.27, "magnetic_order": "none", "dimensions_of_bonding": 3, "is_polar": false, "nearest_neighbours_Å": {"Ti–S": 2.37, "Ti–Se": 2.47, "Ba–S": 3.09}, "neighbours": {"Ba": "7 S (1 at 3.09, 2 at 3.36 and 4 at 3.43 Å) and 2 Se at 3.28 Å", "Ti": "4 S (2 at 2.37 and 2 at 2.50 Å) and 2 Se at 2.47 Å [TiS₄Se₂ octahedron]", "Se": "2 Ti at 2.47 Å (180° apart) and 4 Ba at 3.28 Å", "S1": "2 Ti at 2.37 Å (180° apart) and 4 Ba at 3.36 Å", "S2": "1 Ti at 2.50 Å and 5 Ba (1 at 3.09 and 4 at 3.43 Å)"}, "lowest_mixture_of_other_formulas": [{"formula": "Ba2TiS4", "space_group": "Pnma", "share_of_atoms": 0.5, "formation_energy_eV_per_atom": -2.139, "structure_is_from": "the Materials Project"}, {"formula": "Ba2TiSe2S2", "space_group": "I4/mmm", "share_of_atoms": 0.5, "formation_energy_eV_per_atom": -2.079, "structure_is_by_analogy": true}], "energy_above_that_mixture_meV_per_atom": 78}, "notes_on_the_results": {"notes": ["The states at the Fermi level are averaged over about 0.1 eV. Its bands overlap so little that this average may be what gives it most of them, so they and the Sommerfeld coefficient are only rough.", "Through its 2 Se and 7 S, Ba shares faces with 5 Ba and 4 Ti, edges with 4 Ba, and corners with 8 Ba and 1 Ti. Through its 2 Se and 4 S, Ti shares faces with 8 Ba, and corners with 2 Ba and 4 Ti (Ti–S/Se–Ti 180°).", "No lower state came from starting with parallel spins.", "Any gap is under 0.05 eV, as the valence and conduction bands touch or nearly do.", "Its bands, in r²SCAN+rVV10, touch or overlap only slightly, and that functional can close a real gap."], "on_the_method": {"known_error": "On compounds with a large volume per atom in our tests, it missed measured formation enthalpies by 0.06 eV per atom and volumes by 1.7% on average. Its competing phases and elements may have used any of our builds. Put on one zero, their energies agreed within 0.13 meV per atom in nine of ten, but about one magnetic run in fifty ended in another state."}}, "run_times": {"relaxation_and_ground_state": ["The learned potential PET-MAD, first guess at the structure, which DFT may not use (7 atoms): 15 s on 4 vCPUs (AMD EPYC).", "r²SCAN+rVV10 single point, 5 runs (7 atoms): from 10 s (200 k-points, light settings) to 18 s (480 k-points) on 4 vCPUs (AMD EPYC), summing to 71 s.", "r²SCAN+rVV10 relaxation (7 atoms, 240 k-points, 5 steps): 11 s on 16 vCPUs (AMD EPYC).", "r²SCAN+rVV10 single point with band energies, 2 runs (7 atoms, 243 k-points): 9 s (bands at 220 k-points) and 15 s (bands at 692 k-points) on 16 vCPUs (AMD EPYC).", "r²SCAN+rVV10 single point with band energies (7 atoms, 243 k-points, bands at 9 k-points): 13 s on 4 vCPUs (AMD EPYC).", "Together these used 16 vCPU-minutes."]}}